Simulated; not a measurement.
{"formula": "C11H8HgI3N3O", "space_group": "C2/m", "property": "relaxed structure and formation energy", "method": {"name": "r²SCAN+rVV10", "program": "dft", "known_error": "On molecular and organic crystals with hydrogen in our tests, none with a Hubbard U, it put 14 formation energies 0.1 eV per atom below their measured enthalpies, and made volumes 5% too small, on average. Its competing phases and elements may have used any of our builds. Put on one zero, their energies agreed within 0.13 meV per atom in nine of ten, but about one magnetic run in fifty ended in another state."}, "notes": ["The values with spin–orbit coupling rest on a further run, with no atom moved. All the others leave it out.", "The hull is built from a list of measured and predicted phases of these elements, in the same method. Most of those were relaxed by a learned potential and then loosely by DFT, which in a few left the potential's cell as it was.", "The formation energy leaves out zero-point energy, which matters with so much hydrogen, and in our tests those of compounds rich in N–H bonds lay 0.06 to 0.19 eV per atom below their measured enthalpies.", "The cohesive energy is relative to free atoms, and not to free molecules.", "An organic compound can lie far above the hull and still keep, since its bonds change only over high barriers.", "The groups are judged by their atoms' distances, and leave out bonds to metals.", "A label such as C1 counts that element's sites, in the structure's order.", "Our list of phases has no other structure of this formula, so none was compared.", "In a crystal of molecules, the gap in r²SCAN+rVV10 was typically 35 to 45% narrower than by G₀W₀ in our tests."], "structure": {"cell": {"a": 13.85, "b": 6.655, "c": 17.432, "beta": 103.19}, "sites": [["Hg", "4i", 0.1575, 0, 0.4506], ["C", "4i", 0.1379, 0, 0.8611], ["C", "4i", 0.1478, 0, 0.9423], ["C", "4i", 0.1977, 0, 0.2651], ["C", "4i", 0.1986, 0, 0.1216], ["C", "4i", 0.2199, 0, 0.8275], ["C", "4i", 0.2432, 0, 0.9911], ["C", "4i", 0.2518, 0, 0.2071], ["C", "4i", 0.314, 0, 0.8773], ["C", "4i", 0.3266, 0, 0.9583], ["C", "4i", 0.3428, 0, 0.3596], ["C", "4i", 0.396, 0, 0.301], ["O", "4i", 0.1081, 0, 0.1018], ["N", "4i", 0.2443, 0, 0.3413], ["N", "4i", 0.2627, 0, 0.0731], ["N", "4i", 0.3511, 0, 0.2254], ["H", "4i", 0.0639, 0, 0.8233], ["H", "4i", 0.0831, 0, 0.9669], ["H", "4i", 0.1173, 0, 0.2502], ["H", "4i", 0.2109, 0, 0.7641], ["H", "4i", 0.3352, 0, 0.1018], ["H", "4i", 0.3798, 0, 0.4216], ["H", "4i", 0.4001, 0, 0.9969], ["H", "4i", 0.4764, 0, 0.3163], ["I", "4i", 0.0299, 0, 0.6281], ["I", "4i", 0.3105, 0, 0.577], ["I", "4i", 0.4413, 0, 0.8309]], "relaxed_in": "r²SCAN+rVV10", "before_relaxation": {"source": "a measured one from the Crystallography Open Database", "space_group": "C2/m", "cell": {"a": 13.906, "b": 6.903, "c": 17.561, "beta": 103.4}, "sites": [["Hg", "4i", 0.16, 0, 0.4489], ["C", "4i", 0.135, 0, 0.8637], ["C", "4i", 0.1493, 0, 0.9438], ["C", "4i", 0.2014, 0, 0.2656], ["C", "4i", 0.2023, 0, 0.1228], ["C", "4i", 0.2164, 0, 0.8294], ["C", "4i", 0.2421, 0, 0.9914], ["C", "4i", 0.2538, 0, 0.2071], ["C", "4i", 0.3099, 0, 0.8774], ["C", "4i", 0.3249, 0, 0.9583], ["C", "4i", 0.3453, 0, 0.3593], ["C", "4i", 0.3985, 0, 0.3018], ["O", "4i", 0.1117, 0, 0.1028], ["N", "4i", 0.2481, 0, 0.341], ["N", "4i", 0.2646, 0, 0.0747], ["N", "4i", 0.3543, 0, 0.2258], ["H", "4i", 0.0712, 0, 0.8322], ["H", "4i", 0.0947, 0, 0.966], ["H", "4i", 0.1326, 0, 0.2519], ["H", "4i", 0.2075, 0, 0.7752], ["H", "4i", 0.3265, 0, 0.0973], ["H", "4i", 0.3787, 0, 0.4117], ["H", "4i", 0.3885, 0, 0.99], ["H", "4i", 0.4672, 0, 0.3166], ["I", "4i", 0.0236, 0, 0.6278], ["I", "4i", 0.3072, 0, 0.5745], ["I", "4i", 0.4349, 0, 0.8302]]}}, "values": {"formation_energy_eV_per_atom": -0.068, "energy_above_hull_meV_per_atom": 258, "cohesive_energy_eV_per_atom": 4.73, "band_gap_eV": 2.17, "gap_is_direct": true, "least_direct_gap_eV": 2.17, "density_g_per_cm3": 3.31, "volume_Å3_per_atom": 14.48, "magnetic_order": "none", "formation_energy_with_spin_orbit_eV_per_atom": -0.067, "band_gap_with_spin_orbit_eV": 2.15, "least_direct_gap_with_spin_orbit_eV": 2.18, "covalent_groups_of_non_metals_per_formula_unit": {"C11H8IN3O": 1}, "dimensions_of_bonding": 0, "is_polar": false, "nearest_neighbours_Å": {"N–H": 1.01, "C–H": 1.08, "C–O": 1.22, "C–N": 1.32, "C–C": 1.38, "C–I": 2.1, "Hg–N": 2.48, "Hg–I": 2.64}, "neighbours": {"Hg": "1 N at 2.48 Å and 4 I (1 at 2.64, 1 at 2.69 and 2 at 3.41 Å) [1 more I at 3.90 Å]", "C1, C2, C5 and C9": "1 H at 1.08 Å and 2 C at 1.38 to 1.40 Å (C–C–C 118 to 122°)", "C3, C10 and C11": "1 H at 1.08 to 1.09 Å, 1 N at 1.32 to 1.34 Å and 1 C at 1.39 Å (N–C–C 120 to 122°)", "C4": "1 O at 1.22 Å, 1 N at 1.36 Å and 1 C at 1.50 Å", "C6 and C7": "1 N at 1.34 to 1.39 Å and 2 C at 1.39 to 1.50 Å", "C8": "2 C at 1.38 and 1.39 Å (121° apart) and 1 I at 2.10 Å", "O": "1 C at 1.22 Å", "N1": "2 C at 1.33 and 1.34 Å (118° apart) and 1 Hg at 2.48 Å", "N2": "1 H at 1.01 Å and 2 C at 1.36 and 1.39 Å (C–N–C 130°)", "N3": "2 C at 1.32 and 1.34 Å (118° apart)", "H1, H2, H3, H4, H6, H7 and H8": "1 C at 1.08 to 1.09 Å", "H5": "1 N at 1.01 Å, facing 1 N at 2.11 Å (N–H···N 111°)", "I1": "1 Hg at 2.64 Å", "I2": "3 Hg (1 at 2.69 and 2 at 3.41 Å)", "I3": "1 C at 2.10 Å"}, "shortest_distances_of_other_pairs_Å": {"Hg–C": 3.31}, "lowest_mixture_of_other_formulas": [{"formula": "NH4I", "space_group": "P4/nmm", "share_of_atoms": 0.389, "formation_energy_eV_per_atom": -0.499, "structure_is_from": "the Materials Project"}, {"formula": "C", "share_of_atoms": 0.37}, {"formula": "C3H3O3N3", "space_group": "C2/c", "share_of_atoms": 0.148, "formation_energy_eV_per_atom": -0.711, "structure_is_from": "the Materials Project"}, {"formula": "HgI", "space_group": "I4/mmm", "share_of_atoms": 0.056, "formation_energy_eV_per_atom": -0.295, "structure_is_from": "the Materials Project"}, {"formula": "HgI2", "space_group": "Cmc2_1", "share_of_atoms": 0.028, "formation_energy_eV_per_atom": -0.332, "structure_is_from": "the Materials Project"}, {"formula": "N2", "space_group": "P4_2/mnm", "share_of_atoms": 0.009, "formation_energy_eV_per_atom": -0.047, "structure_is_from": "the Materials Project"}], "energy_above_that_mixture_meV_per_atom": 258}, "measured": ["Measured at 298 K: a = 13.906 Å, b = 6.903 Å, c = 17.561 Å and β = 103.40° (Inorganic Chemistry, 2013; COD 4334110). The relaxed volume is 4.6% smaller. In the measured cell, the relaxed fractional coordinates put every atom but H within 0.09 Å of its measured place, and every H within 0.22 Å. A measured place of H is often rough, above all where it was found with X-rays, which hardly see H and put it too near the atom that it is bonded to."], "notes_on_the_results": {"notes": ["DFT reaches this structure both by itself and after a learned potential has taken the relaxation's first steps. No distortion of lower symmetry was looked for, except any that an order of spins or orbitals brings, so the crystal may be unstable against one.", "Through its 1 N and 4 I, Hg shares edges with 2 Hg, and corners with 2 Hg (Hg–I–Hg 155°). That count leaves out C and O.", "The strongest bonds, judged by their lengths, form separate HgC₁₁ON₃H₈I₃ groups, and the shortest contact between those is H–H at 2.54 Å. Between atoms other than H it is N–I at 3.24 Å.", "The formation energy is relative to solid Hg, graphite, O₂ molecules, N₂ molecules, H₂ molecules and solid I₂.", "No moments survive from a start with parallel spins.", "The band gap is direct, at Γ. The valence bands are as high at the zone-boundary point k = (0, 0, 0.5), to within 0.01 eV. The conduction bands are as low at a point near k = (1, 0.25, 0), to within 0.01 eV. Here k is in the reciprocal axes of the conventional cell."]}, "run_times": {"relaxation_and_ground_state": ["The learned potential PET-MAD, first guess at the structure, which DFT may not use (54 atoms): 50 s on 4 vCPUs (AMD EPYC).", "r²SCAN+rVV10 single point, 3 runs (54 atoms): from 11 s (15 k-points, spin-polarised) to 12 s (9 k-points) on 16 vCPUs, summing to 35 s.", "r²SCAN+rVV10 relaxation, 3 runs (54 atoms): from 31 s (9 k-points, 7 steps) to 43 s (15 k-points, 10 steps) on 16 vCPUs (Intel Xeon), summing to 1.9 min.", "r²SCAN+rVV10 single point with band energies, 2 runs (54 atoms, 15 k-points): 33 s (bands at 23 k-points) and 47 s (bands at 56 k-points) on 16 vCPUs (Intel Xeon).", "r²SCAN+rVV10+SOC single point with band energies (54 atoms, 9 k-points, bands at 11 k-points): 42 s on 16 vCPUs (Intel Xeon).", "Together these used 75 vCPU-minutes."]}}